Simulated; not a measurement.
{"formula": "YZrAs2", "space_group": "R-3m", "property": "surface energy and work function", "of": {"face": "(1 0 -1 1)", "terminations": ["Y, with As at 0.83 Å beneath it as cut", "As, with Zr at 0.86 Å beneath it as cut"]}, "method": {"name": "r²SCAN on a slab", "program": "dft", "known_error": "In our r²SCAN tests, work functions were 0.2 eV too low on average and up to 0.7 (37 faces of 16 crystals), and five elements' mean surface energies within 21% of measurement; compounds' are untested."}, "notes": ["The surface stress is rough: in our test on one face of a metal, it went from 0.8 to 1.9 N/m with the mesh and the thickness.", "The cut breaks 11.4 Y–As (2.87 Å) and 7.6 Zr–As (2.76 Å) bonds per nm², for the two new faces together.", "The slab's two sides differ, so its energy and stress are their means, and any pair of numbers is in the order of the terminations.", "The slab is bare and stoichiometric. A learned potential (PET-OMat) chose its cut and starting positions, from which r²SCAN relaxed it, with its middle held. A reconstruction may have been missed, and no other thickness was tried."], "values": {"mean_surface_energy_J_per_m2": 1.5, "work_function_eV": [2.77, 5.13], "mean_tensile_surface_stress_averaged_over_directions_N_per_m": 0.8, "outer_atoms_move_out_from_slab_middle_A": [{"Y": -0.19}, {"As": -0.03}]}, "structure": {"cell": {"a": 3.961, "c": 19.627}, "sites": [["Y", "3a", 0, 0, 0], ["Zr", "3b", 0, 0, 0.5], ["As", "6c", 0, 0, 0.2454]], "relaxed_in": "r²SCAN", "starting_structure": "a calculated one from the Alexandria database", "slab": {"atoms": 20, "thickness_A": 16.9, "surface_cell": {"a": 3.96, "b": 6.93, "gamma": 106.6}}}, "ground_state": {"method": "r²SCAN", "program": "dft", "energy_above_hull_meV_per_atom": 26, "magnetic_order": "none"}, "notes_on_the_results": {"notes": ["Another cut of this face gives 1.34 J/m²."]}, "run_times": {"this_property": ["The learned potential PET-OMat, first guess at the structure, which DFT may not use (4 atoms): 8 s on 4 vCPUs (Intel Xeon).", "The learned potential PET-OMat, screening and relaxations of candidate slabs, 3 runs (at most 112 atoms): from 20 s (1 face) to 65 s (13 faces) on 16 vCPUs (AMD EPYC), summing to 2.1 min.", "r²SCAN relaxation in a fixed cell, 4 runs (cell with vacuum): from 22 s (16 atoms, 60 k-points, 5 steps) to 1.9 min (24 atoms, 50 k-points, 5 steps) on 16 vCPUs, summing to 5.3 min.", "r²SCAN single point, 6 runs: from 32 s (8 atoms, 1,120 k-points) to 1.8 min (40 atoms, 56 k-points, cell with vacuum) on 16 vCPUs (Intel Xeon), summing to 5.9 min.", "r²SCAN single point, 2 runs (4 atoms): 59 s (2,352 k-points) and 71 s (2,240 k-points) on 4 vCPUs (Intel Xeon).", "Together these used 3.7 vCPU-hours.", "These runs were for 4 cuts of its faces together."]}}